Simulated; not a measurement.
{"formula": "BaZnAsF", "space_group": "P4/nmm", "property": "electronic permittivity and Born charges", "method": {"name": "HSE06 perturbation theory, with the ions held, on the structure from r²SCAN", "program": "dft", "known_error": "In our tests of HSE06 on 19 crystals without moments, the electronic permittivity was typically 2% from the measured one, and at worst 35% too low."}, "notes": ["The indices and the reflectance, at normal incidence, hold well below the gap and above the vibrations, and the polarisability is by Clausius and Mossotti's relation. A single permittivity is a mean over directions, and the single index and the reflectance follow from the mean electronic permittivity. The principal indices are listed lowest first, and the birefringence is their spread.", "Tensors have x along a and y in the plane of a and b, and a Born tensor is that of the atom at its site's listed position, with a row for each direction of the field.", "The structure's stability wasn't tested in HSE06."], "caution": "Some of these results are doubtful; see the notes after them.", "values": {"electronic_permittivity": 6.69, "refractive_index": 2.59, "principal_refractive_indices": [2.139, 2.783, 2.783], "birefringence": 0.644, "reflectance_below_the_gap": 0.196, "electronic_polarisability_Å3_per_formula_unit": 13.4, "electronic_permittivity_tensor": [[7.74, 0, 0], [0, 7.74, 0], [0, 0, 4.58]], "born_charges_e": [{"site": "Ba", "mean": 3.01, "tensor": [[2.69, 0, 0], [0, 2.69, 0], [0, 0, 3.66]]}, {"site": "Zn", "mean": 1.7, "tensor": [[2.29, 0, 0], [0, 2.29, 0], [0, 0, 0.51]]}, {"site": "As", "mean": -2.86, "tensor": [[-3.53, 0, 0], [0, -3.53, 0], [0, 0, -1.5]]}, {"site": "F", "mean": -1.85, "tensor": [[-1.45, 0, 0], [0, -1.45, 0], [0, 0, -2.66]]}]}, "structure": {"origin_choice": 2, "cell": {"a": 4.234, "c": 9.565}, "sites": [["Ba", "2c", 0.25, 0.25, 0.3366], ["Zn", "2a", 0.75, 0.25, 0], ["As", "2c", 0.25, 0.25, 0.8455], ["F", "2b", 0.75, 0.25, 0.5]], "relaxed_in": "r²SCAN", "starting_structure": "a calculated one from the Materials Project"}, "ground_state": {"method": "r²SCAN", "program": "dft", "energy_above_hull_meV_per_atom": 0, "magnetic_order": "none"}, "notes_on_the_results": {"notes": ["Where the gap without exact exchange is narrow or closed, as it is here, HSE06's electronic permittivity can be far off.", "The remaining notes are on the crystal's structure and ground state.", "At its size, the gap in r²SCAN is typically 20 to 40% too narrow, by our tests, and can be under half the real one."]}, "run_times": {"this_property": ["HSE06 single point (8 atoms, 75 k-points): 44 s on 16 vCPUs (AMD EPYC).", "HSE06 DFPT permittivity and Born charges with their ground state (8 atoms, 75 k-points, 864-point k-mesh for the field's response in a reduced basis, 18-point k-mesh for the exact exchange in that response): 8.1 min on 32 vCPUs (Intel Xeon).", "Together these used 4.5 vCPU-hours."]}}